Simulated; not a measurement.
{"formula": "BaAl(BO3)F2", "space_group": "P-62c", "property": "point defect", "of": {"defect": "Eu on Ba's site"}, "method": {"name": "HSE06 supercell at one k-point, with the atoms held where r²SCAN left them after a search in PBEsol, and corrected for its size", "program": "VASP 6.6.1, with our DFT code for the band gap and the permittivities, and pydefect 0.10.1 for the correction", "known_error": "Levels of a 4f shell weren't checked against measurement, but in r²SCAN Eu's lay 1.1 and 2.9 eV nearer the valence band, in two crystals, than an empirical model of spectra puts them."}, "notes": ["Charges from +3 to −3 were calculated, in a supercell of 64 atoms whose images lie 9.8 Å apart. There, at one mean-value k-point, away from Γ, VASP relaxed 26 defect structures with PBEsol, and then, with r²SCAN, the best at each charge that the defect held. A relaxation stops, often at its first step in the second functional, once it is predicted to gain under 4 meV more in the first or 8 meV in the second, and that gain is counted. One that runs out of steps may have up to 50 meV left. The size correction (after Kumagai and Oba) uses a static permittivity of 8.7 to 9.3 by axis.", "VASP then ran HSE06 on five of the defect's structures and on the perfect cell, with the atoms held. Those are the states that were stable in r²SCAN or might become so, with any other spin that lay lowest in PBEsol but that neither of the two could hold, and the hybrid hasn't tested any other charge. The valence-band top is the perfect cell's highest level, moved by r²SCAN's step from its k-point to the true top, and the gap of 8.3 eV is HSE06's by our DFT code.", "Each charge's spin was set by Hund's rule. Only the nearest neighbours are listed, so longer bonds may be left out.", "The remaining notes are on the crystal's structure and ground state.", "The gap in r²SCAN is typically 20 to 30% too narrow, by our tests."], "caution": "Some of these results are doubtful; see the notes after them.", "values": {"host_band_gap_eV": 8.3, "stable_charges": [1, 0, -2], "transition_levels": [{"charges": "+1/0", "above_valence_band_eV": 2.62, "below_conduction_band_eV": 5.69}, {"charges": "0/-2", "above_valence_band_eV": 8.03, "below_conduction_band_eV": 0.27}]}, "structure": {"cell": {"a": 4.887, "c": 9.373}, "sites": [["Ba", "2a", 0, 0, 0], ["Al", "2c", "1/3", "2/3", 0.25], ["B", "2d", "2/3", "1/3", 0.25], ["O", "6h", 0.3829, 0.0555, 0.25], ["F", "4f", "1/3", "2/3", 0.0538]], "relaxed_in": "r²SCAN", "starting_structure": "a measured one from the Crystallography Open Database"}, "ground_state": {"method": "r²SCAN", "program": "our DFT code", "energy_above_hull_meV_per_atom": 0, "magnetic_order": "none"}, "notes_on_the_results": {"notes": ["As the Fermi level rises through the gap, the defect's charge goes from +1 to 0, then −2. (+1/0) lies 2.62 eV above the valence-band top and 5.69 eV below the conduction-band bottom. (0/−2) lies 8.03 eV above the valence-band top and 0.27 eV below the conduction-band bottom. It takes more than one electron at once (negative U), and there the charge −1 lies 0.15 eV higher.", "Counting from the valence-band top, the study from r²SCAN's energies, in the same gap, has (+1/0) at 2.82 eV; (0/−2) at 8.01 eV.", "At a charge of +1, with six unpaired electrons and 99% of the atoms' spin on one Eu, it has 6 F at 2.55 to 2.65 Å and 6 O at 2.75 to 2.88 Å, where Ba had 6 F at 2.87 Å and 6 O at 2.93 Å. At a charge of 0, with seven unpaired electrons and 100% of the atoms' spin on one Eu, it has 6 F at 2.79 Å and 6 O at 2.86 to 2.88 Å, where Ba had 6 F at 2.87 Å and 6 O at 2.93 Å. At a charge of −2, with seven unpaired electrons and 99% of the atoms' spin on one Eu, it has 3 F at 2.52 to 2.58 Å, 4 O at 2.57 to 3.06 Å and 1 B at 2.74 Å, where Ba had 6 F at 2.87 Å and 6 O at 2.93 Å (of which 2 O are now 3.30 to 3.57 Å away and 3 F are now 3.24 to 3.62 Å away), and lies 0.7 Å off the site.", "Where Eu has a partly filled d or f shell, its levels are less sure, since its structures and spins come from semilocal functionals, and a hybrid too can misplace such a shell. Spin–orbit coupling is left out, though it is strong in the f shell of Eu. That near the conduction-band bottom, and at so high a charge, (0/−2) may not lie in the gap at all, given the error of the correction for the cell's size.", "In the study in r²SCAN, the last electron at a charge of −2 is bound hardly more deeply, if at all, than one that traps itself in the perfect crystal, which gains 1.10 eV with its self-interaction avoided. So it may belong or pass to the host, and that charge may not be stable. HSE06 often makes so wide a gap too narrow, by a few tenths of an eV or, in the widest, by over 2 eV, so levels may lie further from one edge or both than is given, and one just inside the true gap may be missed.", "The remaining notes are on the crystal's structure and ground state.", "The crystal's relaxation began in space group P-6 with 16 atoms in the primitive cell, and ended within 0.03 Å of the higher symmetry of space group P-62c."]}, "run_times": {"this_property": ["Our DFT code, r²SCAN single point (16 atoms, 75 k-points): 14 s on 4 vCPUs (AMD EPYC).", "Our DFT code, HSE06 single point with band energies (16 atoms, 32 k-points, bands at 2 k-points): 30 s on 16 vCPUs (AMD EPYC).", "Our DFT code, r²SCAN single point with band energies (16 atoms, 108 k-points, bands at 4 k-points): 13 s on 4 vCPUs (AMD EPYC).", "Our DFT code, r²SCAN DFPT Γ-point phonons, permittivity and Born charges with their ground state (16 atoms, 75 k-points, further k-points of its own for the field's response): 26 s on 16 vCPUs (AMD EPYC).", "pydefect, finite-size charge corrections, 32 runs: 1 to 4 s each on 4 vCPUs, summing to 84 s.", "Its runs, timed or not, include those on the perfect crystal, and the semilocal search for the defect's structures."]}}